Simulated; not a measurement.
{"formula": "K3MgPu2O9", "space_group": "Cm", "property": "relaxed structure and formation energy", "method": {"name": "r²SCAN+U (U = 1 eV on Pu)", "program": "dft", "known_error": "On 18 oxides and halides of Np and Pu in our tests, each left out of the fit of its elements' energies, it missed measured formation enthalpies by 0.04 eV per atom on average, but, partly against estimated enthalpies, it put some halides 0.05 to 0.27 too low."}, "notes": ["A learned potential took the relaxation's first steps, and DFT finished it. No distortion of lower symmetry was looked for, except any that an order of spins or orbitals brings, so the crystal may be unstable against one.", "The values with spin–orbit coupling rest on a further run, with no atom moved and the spins started along c. All the others leave it out.", "The hull is built from a list of measured and predicted phases of these elements, in the same method. Most of those were relaxed by a learned potential and then loosely by DFT, which in a few left the potential's cell as it was.", "The energies of the metals with a U, and of O₂, F₂ and Cl₂, each have a shift that is fitted to measured formation enthalpies.", "The density takes Pu's mass number as 244.", "A label such as K1 counts that element's sites, in the structure's order.", "The formation energy is relative to bcc K, hcp Mg, Pu's fitted energy and O₂'s fitted energy.", "Our list of phases has no other structure of this formula, so none was compared.", "The moments on plutonium are the spins alone, without the orbital moment, which opposes the spin and is usually as large or larger. The real moments on plutonium, and their order, may be quite different, or they may vanish.", "Plutonium has no stable isotope, so this crystal is radioactive.", "The formation energy isn't corrected for spin–orbit coupling.", "In our tests on NpO₂ and PuO₂, the gap in r²SCAN+U was 0.9 to 1.4 eV too narrow (against the measured gaps in McCleskey et al., J. Appl. Phys. 113, 013515, 2013).", "With spin–orbit coupling a gap in r²SCAN+U is usually too narrow, so it needn't be nearer the real one than the gap without.", "r²SCAN+U can choose the wrong magnetic order, or give one to a crystal that really has none.", "With a U, an order of the f orbitals can distort a crystal far more than it really does."], "caution": "Some of these results are doubtful; see the notes after them.", "values": {"formation_energy_eV_per_atom": -2.433, "energy_above_hull_meV_per_atom": 77, "band_gap_eV": 0.98, "gap_is_direct": false, "least_direct_gap_eV": 1.15, "density_g_per_cm3": 6.04, "volume_Å3_per_atom": 14.18, "magnetic_order": "ferrimagnetic", "kind_of_order_is_decided_in_this_method": false, "net_moment_μB_per_formula_unit": 1.0, "band_gap_with_spin_orbit_eV": 0.73, "dimensions_of_bonding": 3, "is_polar": false, "nearest_neighbours_Å": {"Pu–O": 1.95, "Mg–O": 2.09, "K–O": 2.87}, "neighbours": {"K1, K2 and K3": "12 O at 2.87 to 3.00 Å [KO₁₂ cuboctahedron]", "Mg": "6 O at 2.09 to 2.18 Å [MgO₆ octahedron]", "Pu1": "6 O at 1.95 to 2.07 Å [PuO₆ octahedron]", "Pu2": "6 O at 1.97 to 2.21 Å [PuO₆ octahedron, uneven bonds, angles 87 to 93°]", "O1 and O6": "2 Pu at 2.02 to 2.21 Å (178 to 180° apart) and 4 K at 2.92 to 3.00 Å", "O2, O3, O4 and O5": "1 Pu at 1.95 to 1.98 Å, 1 Mg at 2.09 to 2.18 Å and 4 K at 2.87 to 2.96 Å"}, "shortest_distances_of_other_pairs_Å": {"K–Pu": 3.46, "K–Mg": 3.54}, "lowest_mixture_of_other_formulas": [{"formula": "K2Pu2O7", "space_group": "P-1", "share_of_atoms": 0.489, "formation_energy_eV_per_atom": -2.598, "structure_is_by_analogy": true}, {"formula": "K2PuO4", "space_group": "I4/mmm", "share_of_atoms": 0.311, "formation_energy_eV_per_atom": -2.456, "structure_is_from": "the Materials Project"}, {"formula": "MgO", "space_group": "Fm-3m", "share_of_atoms": 0.133, "formation_energy_eV_per_atom": -3.047, "structure_is_from": "the Materials Project"}, {"formula": "KO2", "space_group": "Immm", "share_of_atoms": 0.067, "formation_energy_eV_per_atom": -1.043, "structure_is_by_analogy": true}], "energy_above_that_mixture_meV_per_atom": 77}, "structure": {"cell": {"a": 10.157, "b": 5.829, "c": 7.186, "beta": 90.15}, "sites": [["K", "2a", 0, 0, 0], ["K", "2a", 0.3318, 0, 0.3181], ["K", "2a", 0.6656, 0, 0.658], ["Mg", "2a", 0.6663, 0, 0.163], ["Pu", "2a", 0.3324, 0, 0.8341], ["Pu", "2a", 0.9982, 0, 0.4808], ["O", "2a", 0.1726, 0, 0.6656], ["O", "2a", 0.4908, 0, 0.9872], ["O", "2a", 0.8353, 0, 0.3308], ["O", "4b", 0.0811, 0.2427, 0.3288], ["O", "4b", 0.2523, 0.2411, 0.9866], ["O", "4b", 0.4155, 0.2472, 0.6642]], "relaxed_in": "r²SCAN+U (U = 1 eV on Pu)", "before_relaxation": {"source": "a calculated one from the Alexandria database", "space_group": "P-3m1", "cell": {"a": 5.906, "c": 7.258}, "sites": [["K", "1a", 0, 0, 0], ["K", "2d", "1/3", "2/3", 0.342], ["Mg", "1b", 0, 0, 0.5], ["Pu", "2d", "1/3", "2/3", 0.8259], ["O", "3e", 0.5, 0, 0], ["O", "6i", 0.1724, 0.8276, 0.6726]]}}, "notes_on_the_results": {"notes": ["The crystal's structure is within 0.1 Å of space group P-3m1.", "The crystal's relaxation began in space group P-3m1 with 15 atoms in the primitive cell, and didn't keep that symmetry.", "Through its 6 O, Mg shares corners with 6 Pu. Through its 6 O, each Pu shares corners with 3 Mg and 3 Pu (Pu–O–Pu 178 to 180°). That count leaves out K.", "The magnetic order is undecided, since the lowest states are too close to rank with confidence.", "Occupations of the f shells' natural orbitals, out of 1 for each spin, with U = 1 eV on Pu: Pu1, majority 0.99, 0.51, 0.49 × 2, 0.26, 0.24, 0.23 and minority 0.35, 0.32 × 2, 0.23, 0.22, 0.21, 0.00; Pu2, majority 0.99, 0.98, 0.46, 0.45, 0.32, 0.26, 0.21 and minority 0.25, 0.24, 0.23, 0.17, 0.15, 0.10, 0.00. These 5f orbitals are found without spin–orbit coupling, which would mix them, so the real states are combinations of them.", "The electrons with a U may settle in several states, and this is the lowest that a search found in this cell. The orbitals with a U have less symmetry than the starting structure, and the atoms were free to follow.", "The band gap is indirect, from the zone-boundary point k = (1, 0, 0) to the zone-boundary point k = (0, 0, 0.5). Both edges of the gap belong to the majority spin. The least direct gap within one spin lies at a point near k = (0.67, 0, 0.17). Here k is in the reciprocal axes of the conventional cell."]}, "run_times": {"relaxation_and_ground_state": ["The learned potential PET-OMat, first guess at the structure, which DFT may not use (15 atoms): 11 s on 4 vCPUs (Intel Xeon).", "r²SCAN+U single point, 16 runs (15 atoms): from 25 s (36 k-points, spin-polarised, light settings) to 2.4 min (48 k-points, spin-polarised) on 4 vCPUs (Intel Xeon), summing to 20 min.", "r²SCAN+U single point, 12 runs (spin-polarised): from 20 s (15 atoms, 4×4×4 k-mesh) to 2.6 min (15 atoms, 256 k-points) on 16 vCPUs, summing to 9.8 min.", "r²SCAN+U search for the lowest filling of the orbitals, 3 runs (15 atoms, 18 k-points, spin-polarised, light settings): 28 s to 7.8 min each on 4 vCPUs (Intel Xeon), summing to 13 min.", "r²SCAN+U relaxation, 6 runs (spin-polarised): from 58 s (15 atoms, 180 k-points, 2 steps) to 20 min (30 atoms, 120 k-points, 12 steps) on 16 vCPUs, summing to 51 min.", "r²SCAN+U single point with band energies, 4 runs (15 atoms, spin-polarised): from 29 s (60 k-points, bands at 17 k-points) to 2.5 min (240 k-points, bands at 38 k-points) on 16 vCPUs (Intel Xeon), summing to 6.8 min.", "r²SCAN+U+SOC single point with band energies, 2 runs (15 atoms, 60 k-points): 5.0 min (bands at 17 k-points) and 23 min (with a search for the band edges over many further k-points) on 16 vCPUs (Intel Xeon).", "Together these used 28 vCPU-hours."]}}